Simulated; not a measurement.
{"formula": "La8Ir4Ag", "space_group": "C2/m", "property": "Bader charges", "method": {"name": "r²SCAN, with Bader's analysis of the density", "program": "our DFT code", "known_error": "In our tests on over 100 crystals, our DFT code's and VASP's mean charges of an element differed by 0.01 e in the median, and by about 0.3 e at most, in perchlorates, where our DFT code's match a calculation with all the electrons."}, "notes": ["Sites are numbered by element in the order of the structure's list, and are given only where an element's atoms differ by 0.05 e or more.", "A Bader charge is not an oxidation state: in a salt it's usually smaller, and in an alloy it also counts how the atoms share the space.", "Our own script averages the atoms' charges, and gives any maximum of the density on a bond between two like atoms of a non-metal or metalloid to those atoms.", "Electrons between the atoms, as in an electride, count as an atom's unless the density has a maximum there.", "The values leave out spin–orbit coupling."], "structure": {"cell": {"a": 18.33, "b": 4.281, "c": 12.44, "beta": 123.92}, "sites": [["La", "4i", 0.0799, 0, 0.6639], ["La", "4i", 0.1761, 0, 0.0246], ["La", "4i", 0.277, 0, 0.4028], ["La", "4i", 0.4527, 0, 0.7628], ["Ir", "4i", 0.1216, 0, 0.434], ["Ir", "4i", 0.3644, 0, 0.1587], ["Ag", "2a", 0, 0, 0]], "relaxed_in": "r²SCAN", "starting_structure": "a calculated one from the Alexandria database"}, "values": {"mean_charges_e": {"La": 1.21, "Ir": -2.12, "Ag": -1.22}, "charges_of_unlike_sites_e": {"La1": 1.24, "La2": 1.22, "La3": 1.07, "La4": 1.32, "Ir1": -2.15, "Ir2": -2.1}, "mean_basin_volumes_Å3": {"La": 27.9, "Ir": 35.7, "Ag": 39.2}}, "ground_state": {"method": "r²SCAN", "program": "our DFT code", "energy_above_hull_meV_per_atom": 25, "magnetic_order": "none"}, "run_times": {"this_property": ["Our DFT code, r²SCAN single point with Bader charges (13 atoms, 240 k-points): 46 s on 16 vCPUs (AMD EPYC)."]}}